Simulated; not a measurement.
{"formula": "Ba2Mg(BO3)2", "space_group": "R-3m", "property": "point defect", "of": {"defect": "La on Ba's site"}, "method": {"name": "DD-RSH-CAM supercell at one k-point, with the atoms held where r²SCAN left them after a search in PBEsol, and corrected for its size", "program": "VASP 6.6.1, with our DFT code for the band gap and the permittivities, and pydefect 0.10.1 for the correction", "known_error": "Seventeen donors' levels were 0.19 eV from measured ones on average, but the six deeper than 0.1 eV were 0.4 off and the worst 1.7."}, "notes": ["Charges from +1 to −1 were calculated, in a supercell of 66 atoms whose images lie 9.9 Å apart. There, at one mean-value k-point, away from Γ, VASP relaxed eleven defect structures with PBEsol, and then, with r²SCAN, the best at each charge that the defect held. A relaxation stops, often at its first step in the second functional, once it is predicted to gain under 4 meV more in the first or 8 meV in the second, and that gain is counted. One that runs out of steps may have up to 50 meV left. The size correction (after Kumagai and Oba) uses a static permittivity of 10.7 to 12.5 by axis.", "VASP then ran DD-RSH-CAM on three of the defect's structures and on the perfect cell, with the atoms held. Those are the states that were stable in r²SCAN or might become so, with any other spin that lay lowest in PBEsol but that neither of the two could hold, and the hybrid hasn't tested any other charge. The valence-band top is the perfect cell's highest level, moved by r²SCAN's step from its k-point to the true top, and the gap of 8.5 eV is DD-RSH-CAM's by our DFT code. DD-RSH-CAM's share of exact exchange falls from 100% at short range to 30% at long range, which is the inverse of the crystal's electronic permittivity, and is half way between at 0.3 Å.", "Where La has a partly filled d or f shell, its levels are less sure, since its structures and spins come from semilocal functionals, and a hybrid too can misplace such a shell.", "Only the nearest neighbours are listed, so longer bonds may be left out.", "The remaining notes are on the crystal's structure and ground state.", "The gap in r²SCAN is typically 20 to 30% too narrow, by our tests."], "caution": "Some of these results are doubtful; see the notes after them.", "structure": {"cell": {"a": 5.352, "c": 16.563}, "sites": [["Ba", "6c", 0, 0, 0.2238], ["Mg", "3a", 0, 0, 0], ["B", "6c", 0, 0, 0.4101], ["O", "18h", 0.1495, 0.8505, 0.5908]], "relaxed_in": "r²SCAN", "starting_structure": "a measured one from the Crystallography Open Database"}, "values": {"host_band_gap_eV": 8.47, "stable_charges": [1, 0, -1], "transition_levels": [{"charges": "+1/0", "above_valence_band_eV": 6.66, "below_conduction_band_eV": 1.8}, {"charges": "0/-1", "above_valence_band_eV": 7.09, "below_conduction_band_eV": 1.38}]}, "ground_state": {"method": "r²SCAN", "program": "our DFT code", "energy_above_hull_meV_per_atom": 0, "magnetic_order": "none"}, "notes_on_the_results": {"notes": ["As the Fermi level rises through the gap, the defect's charge goes from +1 to 0, then −1. (+1/0) lies 6.66 eV above the valence-band top and 1.80 eV below the conduction-band bottom. (0/−1) lies 7.09 eV above the valence-band top and 1.38 eV below the conduction-band bottom.", "Counting from the valence-band top, the study from r²SCAN's energies, in HSE06's gap of 6.6 eV, has (+1/0) at 5.24 eV; (0/−1) at 5.73 eV. That puts (+1/0) 1.37 eV and (0/−1) 0.88 eV below HSE06's conduction-band bottom.", "At a charge of +1, it has 9 O at 2.61 to 2.79 Å and 4 B at 3.05 to 3.13 Å, where Ba had 9 O at 2.74 to 2.98 Å and 4 B at 3.08 to 3.14 Å. At a charge of 0, with one unpaired electron and 54% of the atoms' spin on one La, it has 9 O at 2.58 to 3.10 Å and 4 B at 2.64 to 3.11 Å, where Ba had 9 O at 2.74 to 2.98 Å and 4 B at 3.08 to 3.14 Å (of which 1 O is now 3.39 Å away), and lies 0.3 Å off the site. At a charge of −1, it has 4 B at 2.43 to 3.10 Å, 7 O at 2.60 to 2.68 Å and 1 Mg at 3.29 Å, where Ba had 9 O at 2.74 to 2.98 Å and 4 B at 3.08 to 3.14 Å (of which 3 O are now 3.31 to 3.55 Å away), and lies 0.4 Å off the site.", "In the study in r²SCAN, the last electron at a charge of −1 is bound hardly more deeply, if at all, than one that traps itself in the perfect crystal, which gains 0.84 eV with its self-interaction avoided. So it may belong or pass to the host, and that charge may not be stable. In our tests on nine oxides of Zn, Cd or main-group metals, DD-RSH-CAM's gap was always wider than the measured one, by 0.7 eV on average. So this gap may be too wide, and levels may lie nearer one edge or both than is given."]}, "run_times": {"this_property": ["Our DFT code, r²SCAN DFPT permittivity and Born charges with their ground state (11 atoms, 108 k-points, further k-points of its own for the field's response): 8 s on 16 vCPUs (AMD EPYC).", "Our DFT code, RPA@r²SCAN dielectric matrix at one q-point with its ground state (11 atoms, 4 k-points, 1,229 empty bands, 150 eV screening cutoff): 7 s on 16 vCPUs (AMD EPYC).", "Our DFT code, DD-RSH-CAM single point (11 atoms, 50 k-points): 16 s on 16 vCPUs (AMD EPYC).", "Our DFT code, DD-RSH-CAM's screened stand-in single point with band energies (11 atoms, 50 k-points, bands at 1 k-point): 18 s on 16 vCPUs (AMD EPYC).", "Our DFT code, r²SCAN single point (11 atoms, 108 k-points): 3 s on 4 vCPUs (AMD EPYC 9R45).", "Our DFT code, HSE06 single point with band energies (11 atoms, 50 k-points, bands at 1 k-point): 16 s on 16 vCPUs (AMD EPYC).", "Our DFT code, r²SCAN single point with band energies (11 atoms, 196 k-points, bands at 4 k-points): 7 s on 4 vCPUs (AMD EPYC).", "Our DFT code, r²SCAN DFPT Γ-point phonons, permittivity and Born charges with their ground state (11 atoms, 108 k-points, further k-points of its own for the field's response): 48 s on 4 vCPUs (Intel Xeon 6975P-C).", "pydefect, finite-size charge corrections, 13 runs: 2 to 3 s each on 4 vCPUs, summing to 28 s.", "Its runs, timed or not, include those on the perfect crystal, and the semilocal search for the defect's structures."]}}